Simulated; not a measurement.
{"formula": "BiCuOSe", "space_group": "P4/nmm", "property": "the elastic constants, and the bulk, shear and Young's moduli", "method": {"name": "small strains, starting from the crystal as relaxed in MS2", "program": "VASP 6.6.1", "run_in": "MS2", "as_run": ["VASP strained the relaxed crystal, in MS2."], "in_general": "The cell is strained slightly along each independent direction, its atoms are relaxed, and the elastic constants are read from the stresses, in the ground state's own method and magnetic order. The moduli are Hill's means for a dense polycrystal at 0 K. They say how a perfect crystal gives at first, and nothing of when it yields or breaks. Our DFT code, VASP or ABINIT gives the forces and stresses, and our own scripts fit the constants to them. Outside our DFT code they also relax the atoms, and they correct VASP's stress for its cutoff."}, "notes": ["VASP strained the relaxed crystal, in MS2."], "structure": {"origin_choice": 2, "cell": {"a": 3.896, "c": 8.923}, "sites": [["Bi", "2c", 0.25, 0.25, 0.3584], ["Cu", "2a", 0.75, 0.25, 0], ["O", "2b", 0.75, 0.25, 0.5], ["Se", "2c", 0.25, 0.25, 0.8269]], "relaxed_in": "MS2", "starting_structure": "a calculated one from the Materials Project"}, "values": {"bulk_modulus_in_GPa": 88, "shear_modulus_in_GPa": 35, "Young's_modulus_in_GPa": 93}, "notes_on_the_results": {"notes": ["Elastic constants in GPa (atoms relaxed under strains of about 1%, x along a and y in the plane of a and b): C₁₁ = 155, C₁₂ = 70.5, C₁₃ = 65.0, C₃₃ = 101, C₄₄ = 32.1, C₆₆ = 46.4.", "A polycrystal, by Hill's mean: bulk modulus 87.8 GPa, shear modulus 35.3 GPa, Young's modulus 93.4 GPa, Poisson's ratio 0.32."]}, "run_times": {"this_calculation": ["The learned potential PET-OMat, finite-difference Hessian to precondition DFT's relaxation, 5 runs (8 atoms): 10 to 15 s each on 4 vCPUs (AMD EPYC), summing to 59 s.", "VASP, MS2 relaxation in a fixed cell for the elastic constants, 4 runs (8 atoms, 2,312 k-points): from 13 min (3 steps) to 28 min (4 steps) on 32 vCPUs, summing to 83 min.", "VASP, MS2 relaxation in a fixed cell for the elastic constants (8 atoms, 2,312 k-points, 2 steps): 7.2 min on 16 vCPUs (Intel Xeon).", "VASP, MS2 single point for the elastic constants (8 atoms, 2,312 k-points): 5.2 min on 16 vCPUs (AMD EPYC).", "Together these used 48 vCPU-hours."]}}